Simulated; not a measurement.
{"formula": "NiP2O6", "space_group": "C2/c", "property": "electronic permittivity and Born charges", "method": {"name": "HSE06 perturbation theory, with the ions held, on the structure from r²SCAN+U (U = 2.4 eV on Ni), in its magnetic order", "program": "dft", "known_error": "In our tests of HSE06 on 15 magnetic insulators, beside four in which it gave no value or didn't finish, the electronic permittivity was typically 6% from the measured one, and no crystal's mean error was much over 10%, except in two compounds of Eu, whose values were 20 and 51% too high."}, "notes": ["The indices and the reflectance, at normal incidence, hold well below the gap and above the vibrations, and the polarisability is by Clausius and Mossotti's relation. A single permittivity is a mean over directions, and the single index and the reflectance follow from the mean electronic permittivity. The principal indices are listed lowest first, and the birefringence is their spread.", "Tensors have x along a and y in the plane of a and b, and a Born tensor is that of the atom at its site's listed position, with a row for each direction of the field. An element's sites are numbered in the structure's order.", "The structure's stability wasn't tested in HSE06.", "The remaining notes are on the crystal's structure and ground state.", "In our tests on oxides of divalent Mn or Ni, the gap in r²SCAN with a U was mostly too narrow, by up to 1.8 eV.", "r²SCAN+U can choose the wrong magnetic order, or give one to a crystal that really has none."], "structure": {"cell": {"a": 11.643, "b": 8.23, "c": 9.891, "beta": 118.56}, "sites": [["Ni", "4c", 0.25, 0.25, 0], ["Ni", "4e", 0, 0.5569, 0.25], ["P", "8f", 0.0104, 0.2392, 0.4773], ["P", "8f", 0.1974, 0.0081, 0.6977], ["O", "8f", 0.0334, 0.3826, 0.4057], ["O", "8f", 0.0485, 0.2576, 0.9164], ["O", "8f", 0.0753, 0.1089, 0.1522], ["O", "8f", 0.146, 0.1451, 0.5674], ["O", "8f", 0.2002, 0.4158, 0.823], ["O", "8f", 0.2346, 0.0755, 0.8505]], "relaxed_in": "r²SCAN+U (U = 2.4 eV on Ni)", "starting_structure": "a calculated one from the Materials Project"}, "values": {"electronic_permittivity": 2.71, "refractive_index": 1.65, "principal_refractive_indices": [1.634, 1.649, 1.654], "birefringence": 0.019, "reflectance_below_the_gap": 0.06, "electronic_polarisability_Å3_per_formula_unit": 9.01, "electronic_permittivity_tensor": [[2.67, 0, 0.01], [0, 2.73, 0], [0.01, 0, 2.71]], "born_charges_e": [{"site": "Ni1", "mean": 2.24, "tensor": [[2.22, -0.04, -0.15], [-0.14, 2.14, -0.05], [-0.21, 0.25, 2.37]]}, {"site": "Ni2", "mean": 2.4, "tensor": [[2.36, 0, -0.08], [0, 2.41, 0], [0.07, 0, 2.43]]}, {"site": "P1", "mean": 3.7, "tensor": [[3.61, 0.28, 0.13], [-0.4, 3.96, 0.19], [0.15, -0.31, 3.51]]}, {"site": "P2", "mean": 3.69, "tensor": [[3.56, -0.71, 0.38], [0.04, 3.81, 0.2], [0.28, 0.23, 3.71]]}, {"site": "O1", "mean": -1.48, "tensor": [[-1.17, -0.44, 0.28], [-0.36, -1.89, 0.54], [0.24, 0.62, -1.38]]}, {"site": "O2", "mean": -1.61, "tensor": [[-2.0, -0.07, 0.32], [-0.36, -1.28, 0.45], [0.35, 0.26, -1.55]]}, {"site": "O3", "mean": -1.76, "tensor": [[-1.62, 0.72, -0.55], [0.79, -2.09, 0.87], [-0.55, 0.8, -1.57]]}, {"site": "O4", "mean": -1.72, "tensor": [[-1.44, 0.67, -0.64], [0.53, -1.93, 0.89], [-0.55, 0.89, -1.81]]}, {"site": "O5", "mean": -1.65, "tensor": [[-2.19, -0.64, 0.05], [-0.44, -1.46, 0.38], [-0.1, 0.27, -1.28]]}, {"site": "O6", "mean": -1.49, "tensor": [[-1.05, 0.21, 0.14], [0.2, -1.4, -0.65], [0.24, -0.67, -2.03]]}]}, "ground_state": {"method": "r²SCAN+U", "program": "dft", "energy_above_hull_meV_per_atom": 0, "magnetic_order": "antiferromagnetic"}, "run_times": {"this_property": ["HSE06 single point (72 atoms, 4 k-points, spin-polarised): 68 s on 16 vCPUs (AMD EPYC).", "HSE06 DFPT permittivity and Born charges with their ground state (72 atoms, 4 k-points, spin-polarised): 50 min on 32 vCPUs (AMD EPYC).", "Together these used 27 vCPU-hours."]}}